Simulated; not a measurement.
{"film": "amorphous In₂O₃", "defect": "one added H", "method": "Plane-wave PAW DFT in VASP 6.6.1, with the potentials In_d, Ga_d_GW, Zn, O and H, at 450 eV, in a periodic amorphous cell of about 72 metal atoms, made self-consistent at the one k-point (¼, ¼, ¼). Each run begins with a rough one in PBEsol, which in a charged cell gives a BRMIX warning, as it starts from neutral atoms. Every run is a single point at a structure that r²SCAN relaxed in our DFT code, in a cell that a learned potential had quenched. A defect's structure is a minimum from a search about one site. It needn't be the lowest there, nor its charge the stable one. The cell has one defect for about 100 O, and a uniform background cancels any charge. Its O are matched to the perfect film's by the least movement, which also names any vacant site, and a distance from the defect is from the nearest of that site and its H. r²SCAN and LAK are meta-GGAs, and HSE06 is a screened hybrid. A quadrupole coupling, as NMR sees it, is C_Q = eQV_zz/h, where V_zz is the largest principal value in size of the electric field gradient at the nucleus, with the atoms at rest and no spin. η is that tensor's asymmetry, from 0 to 1, and near 1 the sign of C_Q means little. Q is 2.85783 for ²H, −25.58 for ¹⁷O, 772 for ¹¹⁵In, 107 for ⁷¹Ga and 122 for ⁶⁷Zn, in mb (Pyykkö, Mol. Phys. 116, 1328, 2018), the last good to 8%. The cores are frozen, so their polarisation is left out. The atoms described are any H, any hydroxyl's O, the nearest metal to any H on metal and, where electrons are trapped, the nearby metal or pair of metals whose spheres gain most s electrons in r²SCAN. Beside an H, those must also match the metals that hold the electrons in our DFT code. If that leaves no O or no metal, the most changed one is added, which is that within 4 Å whose 1s level the defect moves most, up or down. In, Ga and Zn count as bonded to O within 2.65, 2.35 and 2.5 Å, and to H within 2.45, 2.2 and 2.25, and H to O within 1.3.", "film's_making": "The film is modelled by 7 cubic, periodic and stoichiometric cells of 180 atoms, with no surface and no hydrogen of their own. A learned potential cooled each from a melt, at 30 K/ps from 1,900 to 700 K, at no pressure. Most compositions were cooled more slowly, but those like this one then tend to crystallise. 5 more of this film's cells were dropped for beginning to crystallise. r²SCAN relaxed the cells to zero pressure, though a cube keeps a shear stress of about 1 GPa, and aged them: it put a vacancy (neutral, and +2) or a proton at each O, or a hydride beside each metal atom, relaxed, undid that and relaxed again, and kept any form that was over 0.04 eV lower with no O–O or metal–metal bond. A wider search can still find lower ones. A sputtered or ALD film isn't made so, and its structure may differ.", "known_errors": "Against PySCF's r²SCAN with all electrons in 11 small molecules, the gradients at In, Ga and Zn were on average 10 to 12% too small with the usual potentials, and 2 to 4% with semicore ones, which free the next s and p shells. With either they were about 4% too small at O, and 3% too large at H. In four cells of amorphous InGaZnO₄, semicore potentials raised In's by 10%, Ga's by 9% and Zn's by 4%. No value here is corrected for that. In five defects' cells with the usual potentials, a cutoff of 600 eV or four k-points moved an element's in r²SCAN by under 1% on average. No larger cell was tried, and no second code has repeated a film.", "lab_check": "Against seven measured couplings of Zn, Ga and O in crystalline oxides and hydroxides, r²SCAN's median miss was 20%, which misses our bar of 15%, LAK's 20% and HSE06's 18%. r²SCAN's were 20 to 26% too small at three Ga, 43% at the one Zn, and up to 17% too large at three O. With semicore potentials, which we tried afterwards, its median miss was 18%. We found none at In or H, or in a film.", "series": "Quadrupole couplings: added H atoms in amorphous In₂O₃", "cell": {"name": "cell 7, site 129", "atoms_with_no_defect": "In72 O108", "side_Å": 13.59, "film's_density_g/cm³": 6.77}, "charge": "+1", "hydrogen_is": "a hydroxyl", "atoms_within_4_Å_of_the_defect_or_described_below,_by_their_numbers_in_this_cell,_xyz_in_Å": "H 180: 0.00 0.00 0.00; O 116: -0.56 0.79 -0.11; O 76: 1.23 0.03 1.99; O 140: -1.24 -1.81 0.85; In 58: -0.30 1.34 -2.13; In 55: -2.47 0.00 0.65; In 31: 0.13 1.96 1.77; O 115: 1.79 0.65 -2.02; O 129: -1.52 0.64 2.43; In 13: -0.28 -1.28 2.66; O 142: 2.30 -2.03 -0.61; O 147: 1.78 2.72 0.81; In 51: 2.82 -1.31 1.30; O 178: -0.64 -0.69 -3.27; O 85: -3.09 -0.92 -1.17; O 123: 0.43 3.21 -1.62; In 14: 2.37 2.48 -1.17; In 23: -2.24 -2.87 -0.68; O 101: 1.41 -2.63 2.40; O 105: -2.29 1.94 -2.62", "about_this_form": ["A wider search in r²SCAN has since found a lower form at this site and charge."], "nuclei": [{"nucleus": "²H of atom 180", "is": "a hydroxyl's H", "neighbours_(and_how_many_O_each_metal_has)": "nearest O at 0.974 and 2.34 Å; its O has In at 2.11 Å (6 O), In at 2.20 Å (6 O), In at 2.33 Å (6 O)", "C_Q_MHz": {"r²SCAN": 0.273, "LAK": 0.273, "HSE06": 0.275}, "η": {"r²SCAN": 0.04, "LAK": 0.05, "HSE06": 0.04}}, {"nucleus": "¹⁷O of atom 116", "is": "a hydroxyl's O", "neighbours_(and_how_many_O_each_metal_has)": "In at 2.11 Å (6 O), In at 2.20 Å (6 O), In at 2.33 Å (6 O); H at 0.974 Å", "from_the_defect_Å": 0.97, "in_the_perfect_film": "In at 2.01 Å (6 O), In at 2.05 Å (6 O), In at 2.11 Å (6 O)", "moved_from_there_Å": 0.5, "in_the_perfect_film_in_r²SCAN": {"C_Q_MHz": 5.12, "η": 0.34}, "C_Q_MHz": {"r²SCAN": -5.83, "LAK": -6.21, "HSE06": -5.73}, "η": {"r²SCAN": 0.36, "LAK": 0.3, "HSE06": 0.39}}, {"nucleus": "¹¹⁵In of atom 55", "is": "the most changed metal within 4 Å", "neighbours": "O at 2.11, 2.13, 2.15, 2.19, 2.20 and 2.20 Å; nearest metal In at 3.18 Å", "from_the_defect_Å": 2.55, "in_the_perfect_film": "O at 2.05, 2.14, 2.15, 2.19, 2.23 and 2.25 Å; nearest metal In at 3.18 Å", "moved_from_there_Å": 0.07, "in_the_perfect_film_in_r²SCAN": {"C_Q_MHz": 146, "η": 0.81}, "C_Q_MHz": {"r²SCAN": 123, "LAK": 122, "HSE06": 129}, "η": {"r²SCAN": 0.85, "LAK": 0.88, "HSE06": 0.84}}], "other_atoms_within_4_Å": {"columns": "the atom (and its neighbours), its distance from the defect in Å, C_Q in MHz in the perfect film in r²SCAN, the same here in r²SCAN, LAK and HSE06, and η here in r²SCAN", "rows": ["O 76 (In4) 2.34 -1.37 1.24 -1.18 -1.30 0.99", "O 140 (In3) 2.36 5.11 4.66 4.23 5.00 0.96", "In 58 (6 O) 2.54 -191 -62 -60 -64 0.98", "In 31 (6 O) 2.65 92 -119 -119 -125 0.78", "O 115 (In4) 2.77 4.29 4.35 4.02 4.60 0.51", "O 129 (In4) 2.94 -1.91 -2.05 -1.87 -2.20 0.38", "In 13 (5 O) 2.96 -151 -179 -178 -188 0.13", "O 142 (In3) 3.12 -5.17 -5.27 -4.84 -5.58 0.59", "O 147 (In3) 3.35 5.84 6.02 5.56 6.32 0.22", "In 51 (6 O) 3.37 -133 125 122 132 0.95", "O 178 (In4) 3.40 5.37 5.46 5.06 5.77 0.44", "O 85 (In4) 3.43 1.21 1.17 1.12 1.26 0.64", "O 123 (In3) 3.62 5.22 4.86 4.44 5.13 0.78", "In 14 (5 O) 3.62 235 247 244 259 0.68", "In 23 (5 O) 3.70 154 146 144 156 0.32", "O 101 (In4) 3.83 -2.50 -2.48 2.32 -2.63 0.91", "O 105 (In4) 3.98 2.98 2.69 2.47 2.89 0.78"]}, "run_times": ["r²SCAN ground state, with core levels and field gradients, in VASP, 2 runs (180 to 181 atoms): 506 to 605 s each on 16 vCPUs (AMD EPYC, Intel Xeon).", "LAK ground state, with core levels and field gradients, in VASP (181 atoms): 1,087 s on 16 vCPUs (AMD EPYC).", "HSE06 ground state, with core levels and field gradients, in VASP (181 atoms): 1,982 s on 16 vCPUs (AMD EPYC)."]}